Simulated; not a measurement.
{"material": "Pt₅Ga₃ on AlGaSb₂(110)", "family": "metallic compounds on III–V and II–VI semiconductors", "design": {"semiconductor": "AlGaSb2", "face": "(110)", "contact": "Pt5Ga3"}, "name": "Pt₅Ga₃ on AlGaSb₂(110)", "semiconductor": "AlGaSb2", "semiconductor_face": "(110)", "contact": "Pt5Ga3", "contact_structure": "relaxed from COD 1523253", "contact_space_group": "Cmmm", "spin": "none, so any magnetic order is left out", "terminating_element": null, "segregated_element": null, "method": "Periodic cells of alternating semiconductor and contact, each with two interfaces and its own orientation of the contact, which takes the strain. The learned potential PET-MAD chose each cell's endings and arrangement. Our DFT code then relaxed all but the semiconductor's middle in r²SCAN (PAW, 480 eV). A barrier joins r²SCAN's Fermi level to the bulk's HSE06 band edges through the electrostatic potential in that middle, with spin–orbit coupling in the valence edge. It and the interface energy are means of the cell's two interfaces. The interface energy is against the bulk semiconductor and the strained contact, whose strain energy is the learned potential's, at the chemical potentials given, which are in the middle of any range that is left free, and against the pure element for any added atoms. That with no reservoir has each cell at the potentials that favour it least, of those that the two crystals allow with the difference between the two mixed elements held as given. A relaxation has settled once its forces are under 0.12 eV/Å and the next step promises under 0.03 eV, or once they are under 0.35 eV/Å and two steps have gained under 0.03 eV.", "check_against_measurements": {"summary": "This method failed its comparison with measurements on such contacts. Against 47 published barriers of cleanly laid contacts on III–V crystals, nearly all pure metals and two on an antimony-covered face, it was 0.30 eV off (root mean square), and 0.19 eV too low on average. The difference between two contacts on one crystal was 0.22 eV off, which is worse than the 0.17 eV of predicting none, though the difference between two semiconductors under one metal did beat that. These compounds, the ordered alloys and interface energies are unchecked. So these values are this method's, and aren't known to be a real contact's.", "properties": {}}, "notes": ["every interface is clean and at 0 K; the search lets the outer 3 to 4 Å of each crystal mix, which for a reactive metal can take up most or all of the contact, as that may be only 11 Å thick", "the search is short and can miss the lowest arrangement, and the barriers have no image lowering or band bending", "the k-mesh is shifted to leave out the zone's centre, so states at a band's very edge aren't sampled; a negative barrier means that the Fermi level lies in the band, and its size is rough", "VASP supplied the band edges' small steps from the k-mesh to the true extrema, and the spin–orbit shift", "the two mixed elements' chemical potentials differ as the energies of formation of AlSb and GaSb do, or as nearly as the contact allows", "AlGaSb₂ is an ordered crystal, which stands for the alloy with equal parts", "a parent compound's calculated gap is 0.2 to 0.4 eV too narrow, so this crystal's is probably narrower than the real alloy's"], "caution": "Some of these results are doubtful; see the notes after them.", "electron_barrier_eV": 0.53, "hole_barrier_eV": 0.32, "hse06_band_gap_eV": 0.85, "interface_energy_J_per_m2": -0.26, "interface_energy_with_no_reservoir_J_per_m2": -0.13, "values_are": "means over the cells", "cells_without_a_result": 0, "barrier_standard_error_eV": 0.08, "barrier_standard_error_is": "from the 0.14 eV by which such a contact's cells usually scatter", "chemical_potentials_against_the_elements_eV": {"Al": -0.3, "Ga": -0.23, "Sb": -0.23, "Pt": -0.8}, "cells": [{"contact_face": "(021)", "contact_strains_percent": [0.7, -5.4], "area_angstrom2": 80.4, "formula": "Al25Ga48Pt42Sb38", "electron_barrier_eV": 0.56, "hole_barrier_eV": 0.29, "interface_energy_J_per_m2": -0.39, "k_mesh": [4, 4, 1], "largest_force_eV_per_angstrom": 0.08, "relaxation_settled": true, "thickest_mixed_layer_angstrom": 3.6, "contact_atoms": 72, "contact_atoms_over_3.6_angstrom_from_the_semiconductors": 28, "structure_from_the_learned_potential": {"lattice_angstrom": [[4.358, 6.152, 0.0], [-8.716, 6.152, 0.0], [5.571, 0.404, 42.371]], "species": ["Ga", "Ga", "Ga", "Ga", "Ga", "Pt", "Pt", "Pt", "Pt", "Al", "Pt", "Pt", "Pt", "Al", "Ga", "Pt", "Al", "Ga", "Ga", "Pt", "Pt", "Al", "Ga", "Ga", "Al", "Pt", "Sb", "Pt", "Sb", "Sb", "Sb", "Sb", "Ga", "Sb", "Ga", "Ga", "Al", "Al", "Sb", "Al", "Sb", "Sb", "Sb", "Sb", "Ga", "Ga", "Sb", "Ga", "Sb", "Al", "Sb", "Al", "Sb", "Al", "Ga", "Sb", "Ga", "Sb", "Ga", "Sb", "Sb", "Al", "Sb", "Al", "Sb", "Al", "Ga", "Sb", "Ga", "Sb", "Ga", "Sb", "Sb", "Al", "Sb", "Al", "Sb", "Al", "Ga", "Sb", "Ga", "Sb", "Ga", "Sb", "Sb", "Al", "Al", "Al", "Sb", "Sb", "Sb", "Ga", "Sb", "Sb", "Ga", "Ga", "Sb", "Pt", "Al", "Sb", "Pt", "Pt", "Ga", "Ga", "Al", "Pt", "Pt", "Ga", "Al", "Al", "Al", "Pt", "Pt", "Pt", "Ga", "Pt", "Pt", "Pt", "Pt", "Ga", "Ga", "Ga", "Ga", "Ga", "Ga", "Ga", "Ga", "Pt", "Pt", "Pt", "Pt", "Pt", "Pt", "Pt", "Pt", "Ga", "Ga", "Pt", "Pt", "Ga", "Ga", "Ga", "Ga", "Pt", "Pt", "Pt", "Pt", "Pt", "Pt", "Pt", "Pt", "Ga", "Ga"], "cartesian_positions_angstrom": [[-5.943, 9.503, -20.333], [0.345, 4.966, -19.718], [-7.294, 5.262, -19.982], [-4.253, 3.443, -19.469], [-1.25, 6.982, -18.76], [0.545, 1.432, -19.226], [-2.217, 4.677, -18.633], [-4.086, 9.765, -18.54], [1.875, 3.855, -18.034], [3.416, 5.884, -17.979], [-1.445, 9.109, -17.476], [-6.875, 5.642, -17.441], [-1.59, 2.113, -17.344], [-4.365, 5.092, -17.2], [-0.208, 4.759, -17.049], [-4.986, 7.721, -16.826], [0.886, 1.775, -16.807], [0.397, 8.046, -16.233], [-3.427, 9.766, -16.001], [-2.361, 4.477, -15.738], [1.836, 5.997, -15.817], [-2.844, 6.914, -15.759], [-6.137, 9.708, -15.548], [-6.055, 6.3, -15.041], [-1.465, 2.101, -14.804], [-1.592, 8.64, -14.675], [-4.539, 11.728, -14.292], [1.053, 2.018, -14.336], [0.041, 4.644, -14.171], [-4.335, 4.52, -13.954], [-2.136, 7.778, -12.233], [-2.202, 1.652, -12.106], [0.011, 6.228, -11.916], [-6.549, 7.69, -11.931], [-4.296, 6.224, -11.892], [-0.072, 0.123, -11.635], [-2.131, 9.243, -9.932], [-2.186, 3.11, -9.862], [-0.01, 4.641, -9.792], [2.138, 3.087, -9.784], [-4.338, 4.661, -9.751], [-4.366, 10.679, -9.706], [-2.165, 7.731, -7.686], [-2.17, 1.559, -7.666], [0.0, 6.177, -7.614], [-4.364, 12.305, -7.604], [-6.551, 7.688, -7.619], [-4.347, 6.192, -7.59], [-4.358, 4.62, -5.448], [-2.179, 9.228, -5.448], [-4.358, 10.772, -5.448], [2.179, 3.076, -5.448], [0.0, 4.62, -5.448], [-2.179, 3.076, -5.448], [-4.358, 6.152, -3.269], [-2.179, 7.684, -3.269], [4.358, 6.152, -3.269], [-6.537, 7.684, -3.269], [0.0, 6.152, -3.269], [2.179, 7.684, -3.269], [-4.358, 4.62, -1.09], [-2.179, 9.228, -1.09], [-4.358, 10.772, -1.09], [2.179, 3.076, -1.09], [0.0, 4.62, -1.09], [-2.179, 3.076, -1.09], [-4.358, 6.152, 1.09], [-2.179, 7.684, 1.09], [4.358, 6.152, 1.09], [-6.537, 7.684, 1.09], [0.0, 6.152, 1.09], [2.179, 7.684, 1.09], [-4.358, 4.62, 3.269], [-2.179, 9.228, 3.269], [-4.358, 10.772, 3.269], [2.179, 3.076, 3.269], [0.0, 4.62, 3.269], [-2.179, 3.076, 3.269], [-4.358, 6.152, 5.448], [-2.179, 7.684, 5.448], [4.358, 6.152, 5.448], [-6.537, 7.684, 5.448], [0.0, 6.152, 5.448], [2.179, 7.684, 5.448], [-4.318, 10.762, 7.561], [-2.147, 9.229, 7.594], [-2.184, 3.028, 7.648], [-6.543, 9.289, 7.586], [-0.033, 4.627, 7.696], [-4.345, 4.618, 7.655], [2.23, 7.467, 9.78], [-8.53, 6.108, 9.731], [-6.581, 7.935, 9.9], [-2.069, 7.921, 9.925], [-0.147, 6.031, 10.045], [-4.573, 5.414, 10.218], [-2.428, 3.772, 11.332], [-4.368, 7.604, 11.332], [1.384, 3.578, 11.695], [-3.931, 10.353, 11.582], [-1.231, 9.803, 11.723], [-0.335, 5.06, 12.397], [1.504, 6.845, 12.627], [-1.218, 7.462, 12.902], [-4.423, 5.597, 13.05], [-3.565, 3.008, 13.565], [2.769, 4.779, 13.381], [-5.751, 8.39, 13.543], [-0.905, 3.154, 14.071], [-8.436, 6.072, 14.424], [-2.152, 10.121, 13.988], [-3.402, 7.636, 14.07], [2.455, 7.202, 15.004], [-2.017, 5.246, 14.694], [0.094, 6.342, 15.29], [-6.033, 6.301, 14.973], [0.762, 2.122, 15.647], [-4.165, 9.868, 15.49], [-1.133, 8.523, 15.627], [-4.302, 4.578, 15.727], [2.113, 4.362, 15.789], [-3.015, 6.957, 16.49], [-5.677, 8.334, 17.028], [1.121, 8.467, 16.84], [3.427, 7.053, 17.432], [-0.48, 3.996, 16.749], [-2.926, 11.467, 17.025], [-5.054, 6.039, 17.908], [1.17, 5.82, 17.574], [-1.084, 7.2, 18.164], [-7.475, 7.372, 18.604], [-0.6, 3.242, 19.172], [-2.946, 9.106, 17.901], [-2.682, 4.651, 17.699], [-5.138, 10.674, 18.079], [1.8, 3.827, 19.754], [-0.531, 9.669, 18.944], [1.422, 7.962, 19.347], [-4.996, 8.331, 19.738], [-0.173, 5.569, 19.792], [-2.154, 11.712, 20.024], [-3.013, 6.781, 19.735], [3.67, 7.214, 20.474], [-2.819, 4.398, 20.498], [-4.542, 10.949, 20.866], [1.727, 5.885, 21.469], [-4.719, 6.291, 21.723], [-7.088, 7.793, 21.659], [-0.5, 7.501, 21.334], [-0.902, 3.022, 22.078], [-2.434, 9.25, 20.66], [-4.824, 8.89, 22.409], [1.304, 7.751, 23.102]]}, "structure_relaxed_in_r2scan": {"lattice_angstrom": [[4.358, 6.152, 0.0], [-8.716, 6.152, 0.0], [5.541, 0.472, 42.417]], "species": ["Ga", "Ga", "Ga", "Ga", "Ga", "Pt", "Pt", "Pt", "Pt", "Al", "Pt", "Pt", "Pt", "Al", "Ga", "Pt", "Al", "Ga", "Ga", "Pt", "Pt", "Al", "Ga", "Ga", "Al", "Pt", "Sb", "Pt", "Sb", "Sb", "Sb", "Sb", "Ga", "Sb", "Ga", "Ga", "Al", "Al", "Sb", "Al", "Sb", "Sb", "Sb", "Sb", "Ga", "Ga", "Sb", "Ga", "Sb", "Al", "Sb", "Al", "Sb", "Al", "Ga", "Sb", "Ga", "Sb", "Ga", "Sb", "Sb", "Al", "Sb", "Al", "Sb", "Al", "Ga", "Sb", "Ga", "Sb", "Ga", "Sb", "Sb", "Al", "Sb", "Al", "Sb", "Al", "Ga", "Sb", "Ga", "Sb", "Ga", "Sb", "Sb", "Al", "Al", "Al", "Sb", "Sb", "Sb", "Ga", "Sb", "Sb", "Ga", "Ga", "Sb", "Pt", "Al", "Sb", "Pt", "Pt", "Ga", "Ga", "Al", "Pt", "Pt", "Ga", "Al", "Al", "Al", "Pt", "Pt", "Pt", "Ga", "Pt", "Pt", "Pt", "Pt", "Ga", "Ga", "Ga", "Ga", "Ga", "Ga", "Ga", "Ga", "Pt", "Pt", "Pt", "Pt", "Pt", "Pt", "Pt", "Pt", "Ga", "Ga", "Pt", "Pt", "Ga", "Ga", "Ga", "Ga", "Pt", "Pt", "Pt", "Pt", "Pt", "Pt", "Pt", "Pt", "Ga", "Ga"], "cartesian_positions_angstrom": [[-5.936, 9.471, -20.341], [0.343, 4.966, -19.764], [-7.503, 5.3, -20.01], [-4.368, 3.516, -19.56], [-1.223, 6.995, -18.779], [0.498, 1.464, -19.195], [-2.326, 4.732, -18.685], [-4.074, 9.749, -18.5], [1.873, 3.92, -18.068], [3.398, 5.928, -17.963], [-1.42, 9.108, -17.486], [-6.878, 5.664, -17.464], [-1.557, 2.196, -17.297], [-4.372, 5.09, -17.203], [-0.289, 4.635, -17.144], [-4.978, 7.69, -16.79], [0.943, 1.824, -16.832], [0.417, 8.056, -16.24], [-3.389, 9.724, -16.005], [-2.381, 4.5, -15.737], [1.84, 6.039, -15.822], [-2.894, 6.908, -15.671], [-6.129, 9.76, -15.616], [-6.106, 6.258, -15.047], [-1.443, 2.074, -14.77], [-1.557, 8.58, -14.638], [-4.504, 11.694, -14.272], [1.071, 2.053, -14.366], [0.032, 4.661, -14.203], [-4.364, 4.544, -13.929], [-2.107, 7.758, -12.191], [-2.187, 1.638, -12.086], [0.036, 6.186, -11.936], [-6.545, 7.678, -11.938], [-4.273, 6.241, -11.87], [-0.058, 0.097, -11.638], [-2.114, 9.244, -9.915], [-2.173, 3.105, -9.84], [0.007, 4.642, -9.784], [2.15, 3.067, -9.777], [-4.323, 4.667, -9.753], [-4.36, 10.672, -9.69], [-2.158, 7.717, -7.682], [-2.168, 1.544, -7.654], [0.004, 6.168, -7.611], [-4.357, 12.303, -7.597], [-6.54, 7.674, -7.613], [-4.338, 6.181, -7.591], [-4.358, 4.62, -5.448], [-2.179, 9.228, -5.448], [-4.358, 10.772, -5.448], [2.179, 3.076, -5.448], [0.0, 4.62, -5.448], [-2.179, 3.076, -5.448], [-4.358, 6.152, -3.269], [-2.179, 7.684, -3.269], [4.358, 6.152, -3.269], [-6.537, 7.684, -3.269], [0.0, 6.152, -3.269], [2.179, 7.684, -3.269], [-4.358, 4.62, -1.09], [-2.179, 9.228, -1.09], [-4.358, 10.772, -1.09], [2.179, 3.076, -1.09], [0.0, 4.62, -1.09], [-2.179, 3.076, -1.09], [-4.358, 6.152, 1.09], [-2.179, 7.684, 1.09], [4.358, 6.152, 1.09], [-6.537, 7.684, 1.09], [0.0, 6.152, 1.09], [2.179, 7.684, 1.09], [-4.358, 4.62, 3.269], [-2.179, 9.228, 3.269], [-4.358, 10.772, 3.269], [2.179, 3.076, 3.269], [0.0, 4.62, 3.269], [-2.179, 3.076, 3.269], [-4.358, 6.152, 5.448], [-2.179, 7.684, 5.448], [4.358, 6.152, 5.448], [-6.537, 7.684, 5.448], [0.0, 6.152, 5.448], [2.179, 7.684, 5.448], [-4.316, 10.791, 7.575], [-2.152, 9.236, 7.602], [-2.204, 3.014, 7.635], [-6.516, 9.256, 7.631], [-0.035, 4.576, 7.638], [-4.35, 4.65, 7.649], [2.127, 7.348, 9.643], [-8.522, 6.166, 9.748], [-6.656, 8.051, 10.027], [-2.069, 7.891, 9.916], [-0.216, 5.93, 9.953], [-4.709, 5.566, 10.152], [-2.644, 3.444, 11.341], [-4.36, 7.644, 11.374], [1.326, 3.713, 11.922], [-3.794, 10.359, 11.528], [-1.047, 9.838, 11.663], [-0.641, 5.006, 12.245], [1.348, 6.448, 12.883], [-1.236, 7.456, 12.834], [-4.353, 5.604, 13.027], [-3.602, 2.8, 13.685], [3.075, 4.718, 13.402], [-5.777, 8.347, 13.532], [-0.94, 3.105, 14.04], [-8.304, 6.083, 14.523], [-2.071, 10.115, 13.924], [-3.376, 7.636, 14.076], [2.491, 7.125, 15.054], [-1.982, 5.201, 14.691], [0.039, 6.428, 15.448], [-5.903, 6.291, 14.994], [0.877, 2.194, 15.513], [-4.029, 9.856, 15.54], [-1.216, 8.57, 15.713], [-4.241, 4.539, 15.712], [2.23, 4.449, 15.791], [-3.009, 6.886, 16.498], [-5.635, 8.338, 17.082], [1.126, 8.436, 16.889], [3.486, 7.089, 17.401], [-0.384, 4.001, 16.661], [-2.777, 11.387, 17.083], [-4.976, 6.019, 17.994], [1.21, 5.821, 17.697], [-1.064, 7.176, 18.202], [-7.447, 7.303, 18.594], [-0.561, 3.192, 19.062], [-3.026, 8.979, 17.96], [-2.589, 4.601, 17.653], [-5.06, 10.732, 18.098], [1.792, 3.929, 19.676], [-0.621, 9.69, 18.941], [1.359, 8.074, 19.445], [-5.09, 8.378, 19.815], [-0.352, 5.514, 19.891], [-2.102, 11.753, 20.092], [-3.036, 6.917, 19.804], [3.668, 7.261, 20.457], [-2.873, 4.514, 20.449], [-4.558, 11.021, 20.894], [1.676, 5.958, 21.392], [-4.743, 6.365, 21.851], [-7.164, 7.883, 21.693], [-0.542, 7.529, 21.415], [-1.018, 3.044, 22.075], [-2.482, 9.305, 20.72], [-4.908, 8.978, 22.453], [1.275, 7.761, 23.175]]}}, {"contact_face": "(110)", "contact_strains_percent": [-2.8, -4.8], "area_angstrom2": 80.4, "formula": "Al23Ga52Pt53Sb38", "electron_barrier_eV": 0.42, "hole_barrier_eV": 0.43, "interface_energy_J_per_m2": -0.23, "rough_electron_barriers_at_the_semiconductors_upper_and_lower_faces_from_the_field_in_its_middle_eV": [0.51, 0.32], "k_mesh": [4, 4, 1], "largest_force_eV_per_angstrom": 0.068, "relaxation_settled": true, "thickest_mixed_layer_angstrom": 2.6, "contact_atoms": 87, "contact_atoms_over_3.6_angstrom_from_the_semiconductors": 49, "structure_from_the_learned_potential": {"lattice_angstrom": [[4.358, 6.152, 0.0], [-8.716, 6.152, 0.0], [2.033, -5.861, 44.623]], "species": ["Ga", "Ga", "Ga", "Ga", "Ga", "Ga", "Ga", "Ga", "Ga", "Pt", "Pt", "Pt", "Pt", "Ga", "Pt", "Al", "Pt", "Pt", "Pt", "Pt", "Al", "Al", "Ga", "Ga", "Al", "Pt", "Pt", "Sb", "Pt", "Sb", "Pt", "Sb", "Sb", "Sb", "Ga", "Sb", "Ga", "Ga", "Sb", "Al", "Al", "Al", "Sb", "Sb", "Sb", "Ga", "Sb", "Sb", "Ga", "Ga", "Sb", "Al", "Sb", "Al", "Sb", "Al", "Ga", "Sb", "Ga", "Sb", "Ga", "Sb", "Sb", "Al", "Sb", "Al", "Sb", "Al", "Ga", "Sb", "Ga", "Sb", "Ga", "Sb", "Sb", "Al", "Sb", "Al", "Sb", "Al", "Ga", "Sb", "Ga", "Sb", "Ga", "Sb", "Sb", "Sb", "Al", "Al", "Sb", "Al", "Sb", "Ga", "Ga", "Sb", "Ga", "Sb", "Sb", "Pt", "Pt", "Pt", "Pt", "Pt", "Al", "Al", "Al", "Al", "Ga", "Sb", "Pt", "Ga", "Pt", "Pt", "Pt", "Pt", "Pt", "Ga", "Ga", "Pt", "Ga", "Ga", "Ga", "Ga", "Ga", "Ga", "Pt", "Pt", "Pt", "Pt", "Pt", "Pt", "Pt", "Pt", "Ga", "Ga", "Ga", "Ga", "Pt", "Pt", "Pt", "Pt", "Pt", "Pt", "Pt", "Pt", "Ga", "Ga", "Ga", "Ga", "Pt", "Pt", "Pt", "Pt", "Ga", "Ga", "Ga", "Ga", "Pt", "Pt", "Pt", "Pt", "Pt", "Pt", "Pt", "Pt"], "cartesian_positions_angstrom": [[-1.93, 6.284, -21.142], [1.986, 3.453, -19.546], [-4.67, 3.573, -19.322], [-0.592, 0.538, -19.302], [-2.9, 10.315, -18.544], [-2.611, 5.642, -18.449], [0.755, 6.268, -18.474], [-5.592, 6.378, -18.384], [-1.036, 3.33, -18.279], [-1.425, 7.812, -18.002], [-4.786, 8.797, -17.998], [1.116, 1.894, -17.751], [2.736, 7.206, -17.043], [3.062, 4.661, -16.953], [-5.338, 4.306, -16.888], [0.641, 8.496, -16.597], [0.628, 4.57, -16.563], [-3.738, 6.696, -16.462], [-7.758, 5.6, -16.234], [-2.19, 4.312, -16.123], [-2.965, 9.091, -15.988], [-5.932, 7.707, -15.876], [-1.08, 6.507, -15.843], [0.136, 1.692, -15.256], [1.812, 5.897, -14.794], [-0.93, 8.611, -14.576], [-2.235, 2.106, -14.413], [-4.203, 4.916, -14.427], [1.854, 3.297, -14.232], [-4.424, 10.817, -13.955], [-4.267, 8.198, -14.021], [-0.61, 4.239, -13.822], [-2.049, 7.91, -12.232], [-6.585, 7.861, -12.079], [-4.29, 6.353, -12.031], [2.097, 7.512, -11.928], [-0.16, 6.076, -11.779], [-8.669, 6.2, -11.752], [-4.337, 4.714, -9.9], [-2.12, 9.273, -9.894], [-2.253, 3.054, -9.834], [-6.519, 9.245, -9.79], [-4.315, 10.737, -9.7], [-0.051, 4.512, -9.683], [-2.154, 7.733, -7.684], [-4.331, 6.174, -7.636], [2.146, 7.687, -7.641], [-6.523, 7.692, -7.632], [-0.024, 6.156, -7.589], [0.0, 0.034, -7.581], [-4.358, 4.62, -5.448], [-2.179, 9.228, -5.448], [-4.358, 10.772, -5.448], [2.179, 3.076, -5.448], [0.0, 4.62, -5.448], [-2.179, 3.076, -5.448], [-4.358, 6.152, -3.269], [-2.179, 7.684, -3.269], [4.358, 6.152, -3.269], [-6.537, 7.684, -3.269], [0.0, 6.152, -3.269], [2.179, 7.684, -3.269], [-4.358, 4.62, -1.09], [-2.179, 9.228, -1.09], [-4.358, 10.772, -1.09], [2.179, 3.076, -1.09], [0.0, 4.62, -1.09], [-2.179, 3.076, -1.09], [-4.358, 6.152, 1.09], [-2.179, 7.684, 1.09], [4.358, 6.152, 1.09], [-6.537, 7.684, 1.09], [0.0, 6.152, 1.09], [2.179, 7.684, 1.09], [-4.358, 4.62, 3.269], [-2.179, 9.228, 3.269], [-4.358, 10.772, 3.269], [2.179, 3.076, 3.269], [0.0, 4.62, 3.269], [-2.179, 3.076, 3.269], [-4.358, 6.152, 5.448], [-2.179, 7.684, 5.448], [4.358, 6.152, 5.448], [-6.537, 7.684, 5.448], [0.0, 6.152, 5.448], [2.179, 7.684, 5.448], [-4.338, 4.573, 7.507], [-4.45, 10.705, 7.603], [-2.137, 3.076, 7.581], [2.112, 3.0, 7.643], [0.012, 4.67, 7.67], [-2.219, 9.273, 7.692], [-6.707, 7.416, 9.724], [-3.748, 5.547, 9.866], [-4.349, 11.672, 10.103], [-2.206, 2.046, 10.081], [-0.024, 5.566, 10.263], [-2.008, 8.898, 10.473], [0.302, 3.032, 11.057], [2.279, 5.975, 11.549], [-4.86, 7.073, 11.528], [-2.063, 6.395, 11.475], [-3.91, 3.616, 11.474], [-3.748, 10.277, 12.061], [-5.745, 4.971, 12.479], [0.17, 7.402, 12.298], [-0.234, 0.274, 13.262], [-3.302, 7.96, 13.205], [2.078, 4.477, 13.543], [-2.051, 4.329, 13.388], [0.214, 2.745, 13.62], [-6.247, 7.59, 13.714], [-1.417, 6.782, 14.258], [-4.34, 3.194, 14.249], [-7.023, 5.193, 14.562], [-4.682, 9.359, 14.658], [3.297, 5.82, 15.55], [1.126, 6.988, 14.876], [-2.216, 8.825, 15.69], [0.6, 4.628, 15.747], [-4.919, 5.289, 15.905], [-0.212, 2.025, 15.955], [-1.396, 5.964, 16.615], [-5.464, 8.864, 16.931], [-3.312, 2.981, 16.461], [-7.638, 5.858, 16.977], [-1.194, 3.384, 17.742], [-5.449, 6.578, 18.047], [1.425, 6.809, 17.445], [-3.167, 9.599, 17.919], [-3.345, 4.973, 17.886], [1.135, 1.97, 18.271], [-0.872, 8.235, 17.828], [3.404, 4.978, 18.357], [-3.224, 7.357, 19.106], [0.981, 4.489, 18.423], [-5.358, 4.163, 19.302], [-1.124, 1.222, 19.154], [-1.149, 5.939, 19.231], [-5.255, 8.769, 19.971], [-3.17, 2.609, 19.729], [-7.371, 5.636, 19.996], [-0.364, 3.677, 20.59], [-4.859, 6.207, 20.96], [1.224, 5.96, 20.586], [-2.705, 9.182, 20.987], [-2.659, 4.744, 20.873], [1.288, 1.753, 20.962], [-0.608, 7.628, 21.065], [3.56, 5.005, 20.946], [-2.548, 6.75, 22.324], [1.944, 3.77, 22.268], [-4.522, 3.657, 22.159], [-1.245, 1.384, 21.734], [-0.216, 5.182, 22.708], [-4.645, 8.344, 22.591], [-2.776, 2.338, 23.454], [-6.742, 5.099, 22.538], [-0.335, 2.957, 24.002], [-4.798, 5.931, 23.925], [1.97, 6.055, 24.053], [-2.46, 9.094, 23.974], [-2.413, 4.728, 24.189], [2.089, 1.698, 24.078], [-0.506, 7.24, 24.138], [3.968, 4.26, 24.264]]}, "structure_relaxed_in_r2scan": {"lattice_angstrom": [[4.358, 6.152, 0.0], [-8.716, 6.152, 0.0], [1.954, -5.885, 44.681]], "species": ["Ga", "Ga", "Ga", "Ga", "Ga", "Ga", "Ga", "Ga", "Ga", "Pt", "Pt", "Pt", "Pt", "Ga", "Pt", "Al", "Pt", "Pt", "Pt", "Pt", "Al", "Al", "Ga", "Ga", "Al", "Pt", "Pt", "Sb", "Pt", "Sb", "Pt", "Sb", "Sb", "Sb", "Ga", "Sb", "Ga", "Ga", "Sb", "Al", "Al", "Al", "Sb", "Sb", "Sb", "Ga", "Sb", "Sb", "Ga", "Ga", "Sb", "Al", "Sb", "Al", "Sb", "Al", "Ga", "Sb", "Ga", "Sb", "Ga", "Sb", "Sb", "Al", "Sb", "Al", "Sb", "Al", "Ga", "Sb", "Ga", "Sb", "Ga", "Sb", "Sb", "Al", "Sb", "Al", "Sb", "Al", "Ga", "Sb", "Ga", "Sb", "Ga", "Sb", "Sb", "Sb", "Al", "Al", "Sb", "Al", "Sb", "Ga", "Ga", "Sb", "Ga", "Sb", "Sb", "Pt", "Pt", "Pt", "Pt", "Pt", "Al", "Al", "Al", "Al", "Ga", "Sb", "Pt", "Ga", "Pt", "Pt", "Pt", "Pt", "Pt", "Ga", "Ga", "Pt", "Ga", "Ga", "Ga", "Ga", "Ga", "Ga", "Pt", "Pt", "Pt", "Pt", "Pt", "Pt", "Pt", "Pt", "Ga", "Ga", "Ga", "Ga", "Pt", "Pt", "Pt", "Pt", "Pt", "Pt", "Pt", "Pt", "Ga", "Ga", "Ga", "Ga", "Pt", "Pt", "Pt", "Pt", "Ga", "Ga", "Ga", "Ga", "Pt", "Pt", "Pt", "Pt", "Pt", "Pt", "Pt", "Pt"], "cartesian_positions_angstrom": [[-1.928, 6.39, -20.759], [2.082, 3.393, -19.585], [-4.661, 3.588, -19.331], [-0.589, 0.6, -19.389], [-2.872, 10.088, -18.597], [-2.606, 5.491, -18.348], [0.831, 6.316, -18.546], [-5.527, 6.388, -18.43], [-0.938, 3.308, -18.371], [-1.413, 7.73, -18.067], [-4.841, 8.83, -17.86], [1.163, 1.85, -17.743], [2.714, 7.319, -17.125], [3.082, 4.814, -17.05], [-5.372, 4.304, -16.955], [0.628, 8.542, -16.6], [0.618, 4.576, -16.667], [-3.676, 6.72, -16.484], [-7.748, 5.621, -16.129], [-2.178, 4.347, -16.034], [-3.016, 9.157, -15.987], [-5.962, 7.618, -15.822], [-1.02, 6.52, -15.837], [0.129, 1.739, -15.321], [1.757, 5.866, -14.88], [-0.974, 8.661, -14.618], [-2.239, 2.053, -14.437], [-4.25, 4.98, -14.433], [1.81, 3.282, -14.171], [-4.495, 10.798, -13.91], [-4.274, 8.175, -14.03], [-0.637, 4.176, -13.774], [-2.063, 7.938, -12.24], [-6.593, 7.818, -12.039], [-4.278, 6.36, -12.02], [2.083, 7.49, -11.932], [-0.193, 6.076, -11.821], [-8.688, 6.182, -11.747], [-4.341, 4.715, -9.885], [-2.14, 9.275, -9.891], [-2.258, 3.03, -9.84], [-6.528, 9.239, -9.784], [-4.333, 10.748, -9.681], [-0.06, 4.517, -9.702], [-2.155, 7.721, -7.681], [-4.334, 6.17, -7.634], [2.141, 7.675, -7.634], [-6.526, 7.682, -7.621], [-0.027, 6.137, -7.601], [-0.004, 0.032, -7.575], [-4.358, 4.62, -5.448], [-2.179, 9.228, -5.448], [-4.358, 10.772, -5.448], [2.179, 3.076, -5.448], [0.0, 4.62, -5.448], [-2.179, 3.076, -5.448], [-4.358, 6.152, -3.269], [-2.179, 7.684, -3.269], [4.358, 6.152, -3.269], [-6.537, 7.684, -3.269], [0.0, 6.152, -3.269], [2.179, 7.684, -3.269], [-4.358, 4.62, -1.09], [-2.179, 9.228, -1.09], [-4.358, 10.772, -1.09], [2.179, 3.076, -1.09], [0.0, 4.62, -1.09], [-2.179, 3.076, -1.09], [-4.358, 6.152, 1.09], [-2.179, 7.684, 1.09], [4.358, 6.152, 1.09], [-6.537, 7.684, 1.09], [0.0, 6.152, 1.09], [2.179, 7.684, 1.09], [-4.358, 4.62, 3.269], [-2.179, 9.228, 3.269], [-4.358, 10.772, 3.269], [2.179, 3.076, 3.269], [0.0, 4.62, 3.269], [-2.179, 3.076, 3.269], [-4.358, 6.152, 5.448], [-2.179, 7.684, 5.448], [4.358, 6.152, 5.448], [-6.537, 7.684, 5.448], [0.0, 6.152, 5.448], [2.179, 7.684, 5.448], [-4.343, 4.601, 7.533], [-4.458, 10.715, 7.601], [-2.13, 3.1, 7.569], [2.094, 3.024, 7.63], [0.007, 4.712, 7.684], [-2.218, 9.274, 7.679], [-6.726, 7.446, 9.713], [-3.79, 5.551, 9.922], [-4.346, 11.708, 10.085], [-2.241, 2.034, 10.06], [-0.036, 5.55, 10.299], [-2.043, 8.913, 10.44], [0.248, 2.998, 11.075], [2.276, 5.969, 11.54], [-4.841, 7.167, 11.501], [-2.059, 6.442, 11.47], [-3.95, 3.574, 11.47], [-3.724, 10.342, 12.058], [-5.714, 5.039, 12.417], [0.176, 7.372, 12.315], [-0.174, 0.231, 13.267], [-3.278, 8.05, 13.187], [2.036, 4.538, 13.557], [-2.081, 4.361, 13.369], [0.206, 2.739, 13.648], [-6.213, 7.599, 13.717], [-1.454, 6.807, 14.254], [-4.36, 3.212, 14.264], [-6.95, 5.161, 14.528], [-4.711, 9.404, 14.626], [3.307, 5.874, 15.544], [1.107, 6.998, 14.878], [-2.236, 8.841, 15.699], [0.592, 4.619, 15.766], [-4.888, 5.272, 15.916], [-0.125, 2.056, 15.991], [-1.401, 5.937, 16.595], [-5.387, 8.782, 16.891], [-3.36, 2.95, 16.496], [-7.628, 5.809, 16.959], [-1.196, 3.345, 17.78], [-5.451, 6.542, 18.03], [1.409, 6.78, 17.455], [-3.157, 9.6, 17.966], [-3.327, 4.965, 17.878], [1.158, 1.948, 18.27], [-0.913, 8.168, 17.826], [3.398, 4.946, 18.327], [-3.205, 7.321, 19.081], [0.979, 4.452, 18.474], [-5.348, 4.136, 19.297], [-1.109, 1.186, 19.179], [-1.126, 5.864, 19.26], [-5.252, 8.734, 19.903], [-3.173, 2.61, 19.684], [-7.32, 5.622, 20.06], [-0.382, 3.593, 20.672], [-4.789, 6.218, 20.996], [1.267, 5.939, 20.604], [-2.72, 9.127, 21.008], [-2.657, 4.733, 20.886], [1.367, 1.735, 20.993], [-0.628, 7.609, 20.98], [3.608, 4.91, 20.901], [-2.482, 6.708, 22.396], [1.967, 3.775, 22.244], [-4.527, 3.616, 22.105], [-1.048, 1.183, 21.765], [-0.244, 5.291, 22.686], [-4.628, 8.326, 22.6], [-2.721, 2.303, 23.291], [-6.819, 5.149, 22.543], [-0.302, 3.054, 23.861], [-4.861, 5.847, 23.915], [1.902, 6.03, 24.016], [-2.47, 9.152, 23.916], [-2.459, 4.687, 24.247], [2.1, 1.739, 24.076], [-0.503, 7.328, 24.211], [3.897, 4.24, 24.33]]}}, {"contact_face": "(201)", "contact_strains_percent": [-2.1, -6.1], "area_angstrom2": 80.4, "formula": "Al22Ga46Pt46Sb38", "electron_barrier_eV": 0.61, "hole_barrier_eV": 0.24, "interface_energy_J_per_m2": -0.17, "rough_electron_barriers_at_the_semiconductors_upper_and_lower_faces_from_the_field_in_its_middle_eV": [0.54, 0.68], "k_mesh": [4, 4, 1], "largest_force_eV_per_angstrom": 0.104, "relaxation_settled": true, "thickest_mixed_layer_angstrom": 3.8, "contact_atoms": 74, "contact_atoms_over_3.6_angstrom_from_the_semiconductors": 36, "structure_from_the_learned_potential": {"lattice_angstrom": [[4.358, 6.152, 0.0], [-8.716, 6.152, 0.0], [0.608, -1.092, 41.685]], "species": ["Ga", "Ga", "Ga", "Ga", "Pt", "Pt", "Pt", "Pt", "Pt", "Ga", "Pt", "Ga", "Ga", "Ga", "Pt", "Pt", "Al", "Pt", "Ga", "Pt", "Pt", "Sb", "Al", "Ga", "Pt", "Pt", "Al", "Pt", "Ga", "Sb", "Ga", "Pt", "Pt", "Ga", "Sb", "Sb", "Sb", "Sb", "Sb", "Al", "Al", "Sb", "Al", "Ga", "Ga", "Ga", "Sb", "Sb", "Sb", "Sb", "Al", "Sb", "Al", "Sb", "Al", "Ga", "Sb", "Ga", "Sb", "Ga", "Sb", "Sb", "Al", "Sb", "Al", "Sb", "Al", "Ga", "Sb", "Ga", "Sb", "Ga", "Sb", "Sb", "Al", "Sb", "Al", "Sb", "Al", "Ga", "Sb", "Ga", "Sb", "Ga", "Sb", "Sb", "Sb", "Al", "Sb", "Al", "Al", "Ga", "Ga", "Ga", "Sb", "Sb", "Sb", "Sb", "Sb", "Sb", "Al", "Al", "Al", "Pt", "Pt", "Pt", "Pt", "Pt", "Pt", "Ga", "Ga", "Ga", "Ga", "Pt", "Ga", "Al", "Ga", "Pt", "Pt", "Pt", "Pt", "Ga", "Pt", "Pt", "Pt", "Ga", "Ga", "Ga", "Pt", "Pt", "Pt", "Pt", "Ga", "Ga", "Pt", "Pt", "Pt", "Pt", "Pt", "Pt", "Ga", "Ga", "Ga", "Ga", "Pt", "Pt", "Pt", "Pt", "Ga", "Ga", "Pt", "Pt"], "cartesian_positions_angstrom": [[2.117, 4.808, -19.052], [-4.446, 4.996, -18.629], [-0.291, 1.245, -18.489], [-2.638, 7.711, -18.522], [0.15, 6.205, -18.474], [-4.867, 8.974, -18.454], [-6.516, 6.568, -18.553], [-1.934, 3.104, -18.318], [-0.308, 8.738, -17.618], [-3.131, 10.615, -17.585], [3.274, 5.38, -17.009], [-0.197, 4.254, -16.897], [1.766, 7.391, -16.787], [-6.456, 7.97, -16.527], [-1.808, 6.334, -16.453], [-5.322, 4.906, -16.224], [-2.916, 3.981, -16.062], [-4.401, 9.262, -15.677], [-1.99, 8.799, -15.664], [1.639, 3.87, -15.244], [-7.703, 6.146, -15.239], [-4.018, 6.755, -14.913], [2.914, 6.054, -14.633], [-0.17, 6.887, -14.556], [-2.46, 2.124, -14.327], [-0.83, 4.509, -14.27], [0.178, 2.14, -14.153], [-0.737, 9.234, -13.595], [-6.443, 5.081, -13.384], [-5.25, 9.803, -13.266], [-2.864, 4.251, -12.983], [-8.608, 6.088, -12.419], [-4.301, 6.081, -12.292], [-0.196, 5.653, -12.053], [2.055, 7.262, -11.834], [-2.057, 7.669, -11.895], [-6.467, 7.635, -11.73], [-4.308, 10.932, -9.976], [-4.324, 4.71, -9.954], [-2.271, 2.95, -9.799], [-2.162, 9.308, -9.806], [-0.055, 4.417, -9.721], [-6.446, 9.294, -9.642], [-4.349, 12.315, -7.665], [-4.307, 6.129, -7.666], [-0.052, 6.119, -7.647], [-2.176, 7.729, -7.645], [2.135, 7.635, -7.597], [-6.487, 7.661, -7.568], [-4.358, 4.62, -5.448], [-2.179, 9.228, -5.448], [-4.358, 10.772, -5.448], [2.179, 3.076, -5.448], [0.0, 4.62, -5.448], [-2.179, 3.076, -5.448], [-4.358, 6.152, -3.269], [-2.179, 7.684, -3.269], [4.358, 6.152, -3.269], [-6.537, 7.684, -3.269], [0.0, 6.152, -3.269], [2.179, 7.684, -3.269], [-4.358, 4.62, -1.09], [-2.179, 9.228, -1.09], [-4.358, 10.772, -1.09], [2.179, 3.076, -1.09], [0.0, 4.62, -1.09], [-2.179, 3.076, -1.09], [-4.358, 6.152, 1.09], [-2.179, 7.684, 1.09], [4.358, 6.152, 1.09], [-6.537, 7.684, 1.09], [0.0, 6.152, 1.09], [2.179, 7.684, 1.09], [-4.358, 4.62, 3.269], [-2.179, 9.228, 3.269], [-4.358, 10.772, 3.269], [2.179, 3.076, 3.269], [0.0, 4.62, 3.269], [-2.179, 3.076, 3.269], [-4.358, 6.152, 5.448], [-2.179, 7.684, 5.448], [4.358, 6.152, 5.448], [-6.537, 7.684, 5.448], [0.0, 6.152, 5.448], [2.179, 7.684, 5.448], [-4.388, 10.712, 7.563], [-4.339, 4.578, 7.574], [-2.19, 9.25, 7.589], [0.019, 4.611, 7.638], [-2.143, 3.07, 7.636], [-6.556, 9.16, 7.726], [-4.385, 6.217, 9.633], [-0.02, 6.326, 9.667], [-4.353, 12.269, 9.67], [-2.25, 7.775, 9.781], [-2.108, 1.57, 9.828], [-6.565, 7.671, 10.013], [-4.389, 4.575, 11.842], [-4.549, 10.924, 12.038], [-0.188, 5.57, 12.238], [-1.984, 8.888, 12.247], [-1.9, 2.086, 12.487], [-6.296, 7.759, 12.839], [0.322, 3.122, 13.335], [-6.636, 5.337, 13.368], [0.127, 7.991, 13.406], [-2.306, 4.415, 13.469], [2.144, 5.859, 13.44], [-4.078, 8.781, 13.545], [-2.385, 6.935, 14.172], [0.098, 0.727, 14.078], [-4.618, 4.383, 14.643], [2.318, 3.586, 14.759], [-5.434, 7.164, 15.31], [-0.896, 3.769, 15.51], [1.177, 7.012, 15.521], [-3.21, 10.102, 15.602], [-1.172, 8.473, 15.844], [3.526, 5.533, 15.997], [-2.903, 5.439, 16.162], [0.96, 4.837, 16.891], [-7.45, 6.742, 16.834], [-5.609, 4.96, 17.045], [-1.44, 1.858, 17.042], [-3.525, 7.943, 17.207], [-3.559, 3.126, 17.316], [-5.704, 9.142, 17.236], [-0.916, 6.51, 17.371], [-3.662, 10.474, 18.314], [-1.347, 4.203, 18.417], [-1.341, 8.822, 18.681], [0.891, 2.474, 18.412], [3.061, 5.742, 18.567], [-3.451, 5.678, 18.653], [1.036, 7.059, 18.954], [-5.532, 7.035, 18.977], [-1.362, 6.442, 20.146], [-8.019, 6.501, 20.097], [-3.479, 3.44, 20.153], [-5.807, 9.652, 20.021], [-1.257, 2.192, 20.091], [-3.474, 8.353, 20.072], [0.565, 4.722, 20.084], [-6.027, 4.741, 20.129], [2.679, 6.011, 21.292], [-3.886, 5.989, 21.179], [-3.678, 10.381, 21.725], [-1.672, 4.413, 22.041], [0.652, 7.352, 21.587], [-6.075, 7.383, 21.495], [-1.394, 8.779, 21.764], [0.633, 2.747, 21.685]]}, "structure_relaxed_in_r2scan": {"lattice_angstrom": [[4.358, 6.152, 0.0], [-8.716, 6.152, 0.0], [0.639, -1.064, 41.697]], "species": ["Ga", "Ga", "Ga", "Ga", "Pt", "Pt", "Pt", "Pt", "Pt", "Ga", "Pt", "Ga", "Ga", "Ga", "Pt", "Pt", "Al", "Pt", "Ga", "Pt", "Pt", "Sb", "Al", "Ga", "Pt", "Pt", "Al", "Pt", "Ga", "Sb", "Ga", "Pt", "Pt", "Ga", "Sb", "Sb", "Sb", "Sb", "Sb", "Al", "Al", "Sb", "Al", "Ga", "Ga", "Ga", "Sb", "Sb", "Sb", "Sb", "Al", "Sb", "Al", "Sb", "Al", "Ga", "Sb", "Ga", "Sb", "Ga", "Sb", "Sb", "Al", "Sb", "Al", "Sb", "Al", "Ga", "Sb", "Ga", "Sb", "Ga", "Sb", "Sb", "Al", "Sb", "Al", "Sb", "Al", "Ga", "Sb", "Ga", "Sb", "Ga", "Sb", "Sb", "Sb", "Al", "Sb", "Al", "Al", "Ga", "Ga", "Ga", "Sb", "Sb", "Sb", "Sb", "Sb", "Sb", "Al", "Al", "Al", "Pt", "Pt", "Pt", "Pt", "Pt", "Pt", "Ga", "Ga", "Ga", "Ga", "Pt", "Ga", "Al", "Ga", "Pt", "Pt", "Pt", "Pt", "Ga", "Pt", "Pt", "Pt", "Ga", "Ga", "Ga", "Pt", "Pt", "Pt", "Pt", "Ga", "Ga", "Pt", "Pt", "Pt", "Pt", "Pt", "Pt", "Ga", "Ga", "Ga", "Ga", "Pt", "Pt", "Pt", "Pt", "Ga", "Ga", "Pt", "Pt"], "cartesian_positions_angstrom": [[2.084, 4.762, -19.093], [-4.448, 4.967, -18.69], [-0.316, 1.208, -18.528], [-2.653, 7.643, -18.502], [0.142, 6.173, -18.489], [-4.86, 8.944, -18.47], [-6.579, 6.541, -18.556], [-1.931, 3.066, -18.359], [-0.286, 8.715, -17.646], [-3.132, 10.584, -17.556], [3.242, 5.35, -17.055], [-0.222, 4.242, -16.9], [1.77, 7.375, -16.787], [-6.346, 7.936, -16.545], [-1.794, 6.333, -16.422], [-5.21, 4.921, -16.284], [-2.887, 3.924, -16.08], [-4.346, 9.309, -15.644], [-1.914, 8.83, -15.646], [1.64, 3.803, -15.293], [-7.663, 6.071, -15.329], [-3.993, 6.773, -14.908], [2.937, 6.02, -14.697], [-0.139, 6.877, -14.518], [-2.405, 2.106, -14.362], [-0.805, 4.491, -14.237], [0.177, 2.096, -14.231], [-0.725, 9.221, -13.533], [-6.476, 5.059, -13.388], [-5.288, 9.81, -13.246], [-2.855, 4.235, -13.0], [-8.639, 6.09, -12.465], [-4.331, 6.05, -12.308], [-0.234, 5.695, -12.025], [2.037, 7.304, -11.807], [-2.104, 7.661, -11.841], [-6.47, 7.598, -11.703], [-4.325, 10.966, -9.959], [-4.336, 4.724, -9.929], [-2.284, 2.959, -9.784], [-2.181, 9.335, -9.789], [-0.075, 4.442, -9.714], [-6.462, 9.316, -9.656], [-4.353, 12.337, -7.655], [-4.312, 6.145, -7.656], [-0.052, 6.118, -7.638], [-2.176, 7.732, -7.634], [2.128, 7.637, -7.588], [-6.489, 7.674, -7.57], [-4.358, 4.62, -5.448], [-2.179, 9.228, -5.448], [-4.358, 10.772, -5.448], [2.179, 3.076, -5.448], [0.0, 4.62, -5.448], [-2.179, 3.076, -5.448], [-4.358, 6.152, -3.269], [-2.179, 7.684, -3.269], [4.358, 6.152, -3.269], [-6.537, 7.684, -3.269], [0.0, 6.152, -3.269], [2.179, 7.684, -3.269], [-4.358, 4.62, -1.09], [-2.179, 9.228, -1.09], [-4.358, 10.772, -1.09], [2.179, 3.076, -1.09], [0.0, 4.62, -1.09], [-2.179, 3.076, -1.09], [-4.358, 6.152, 1.09], [-2.179, 7.684, 1.09], [4.358, 6.152, 1.09], [-6.537, 7.684, 1.09], [0.0, 6.152, 1.09], [2.179, 7.684, 1.09], [-4.358, 4.62, 3.269], [-2.179, 9.228, 3.269], [-4.358, 10.772, 3.269], [2.179, 3.076, 3.269], [0.0, 4.62, 3.269], [-2.179, 3.076, 3.269], [-4.358, 6.152, 5.448], [-2.179, 7.684, 5.448], [4.358, 6.152, 5.448], [-6.537, 7.684, 5.448], [0.0, 6.152, 5.448], [2.179, 7.684, 5.448], [-4.375, 10.725, 7.563], [-4.341, 4.577, 7.572], [-2.191, 9.244, 7.589], [0.023, 4.618, 7.64], [-2.135, 3.066, 7.641], [-6.542, 9.163, 7.73], [-4.379, 6.19, 9.642], [-0.01, 6.288, 9.703], [-4.33, 12.282, 9.664], [-2.244, 7.759, 9.773], [-2.105, 1.553, 9.829], [-6.545, 7.674, 10.037], [-4.375, 4.502, 11.859], [-4.546, 10.927, 12.033], [-0.211, 5.606, 12.285], [-1.992, 8.843, 12.246], [-1.853, 2.087, 12.505], [-6.297, 7.76, 12.895], [0.35, 3.118, 13.343], [-6.622, 5.317, 13.338], [0.187, 8.069, 13.375], [-2.289, 4.411, 13.5], [2.133, 5.852, 13.428], [-4.054, 8.782, 13.564], [-2.42, 6.916, 14.154], [0.092, 0.708, 14.008], [-4.615, 4.406, 14.639], [2.38, 3.604, 14.699], [-5.454, 7.195, 15.337], [-0.919, 3.775, 15.526], [1.192, 7.024, 15.492], [-3.22, 10.12, 15.605], [-1.209, 8.486, 15.781], [3.526, 5.552, 15.989], [-2.933, 5.449, 16.187], [0.956, 4.833, 16.853], [-7.484, 6.777, 16.812], [-5.641, 4.995, 17.041], [-1.448, 1.872, 17.038], [-3.52, 7.948, 17.248], [-3.57, 3.129, 17.241], [-5.733, 9.132, 17.21], [-0.906, 6.54, 17.312], [-3.692, 10.493, 18.276], [-1.361, 4.261, 18.373], [-1.312, 8.866, 18.653], [0.882, 2.476, 18.462], [3.035, 5.746, 18.558], [-3.466, 5.669, 18.671], [0.997, 7.042, 18.969], [-5.537, 7.048, 18.989], [-1.419, 6.506, 20.154], [-8.002, 6.478, 20.102], [-3.469, 3.426, 20.172], [-5.78, 9.644, 19.997], [-1.267, 2.19, 20.014], [-3.452, 8.336, 20.046], [0.517, 4.725, 20.072], [-6.033, 4.728, 20.129], [2.664, 5.994, 21.213], [-3.912, 5.937, 21.206], [-3.684, 10.369, 21.696], [-1.622, 4.413, 22.0], [0.645, 7.344, 21.571], [-6.049, 7.385, 21.507], [-1.409, 8.762, 21.877], [0.638, 2.737, 21.616]]}}], "notes_on_the_results": {"notes": ["in all of its cells the two crystals have mixed, so the interface isn't abrupt: the barrier there is that of the mixed layer found, and not of the contact's own crystal and face, and the interface energy includes the heat of that reaction, as far as this thin cell and short search let it go", "the search could add or remove atoms at the chemical potentials given, as if from a reservoir, and the interface energy includes what that gained; had the two crystals been their only source, with pure elements left over or the alloy's proportions shifted, the same cells would give −0.13 J/m², or less if those elements reacted in turn"]}, "run_times": ["structure search with the learned potential PET-MAD, 3 runs (152 to 166 atoms): 848 to 1,303 s each on 16 vCPUs (AMD EPYC).", "r²SCAN relaxation in our DFT code, 3 runs (152 to 166 atoms): 261 to 536 s each on 16 vCPUs (AMD EPYC, Intel Xeon).", "r²SCAN single point in our DFT code (153 atoms): 795 s on 60 vCPUs (Intel Xeon).", "r²SCAN single point in our DFT code, 2 runs (152 to 166 atoms): 150 to 185 s each on 60 vCPUs (AMD EPYC)."]}